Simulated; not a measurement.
{"formula": "YIrGe2", "space_group": "Immm", "property": "Seebeck coefficient against doping and temperature", "of": {"carriers": "electrons"}, "method": {"name": "Boltzmann equation at a constant relaxation time, on HSE06's bands with spin–orbit coupling, as our own script fitted them to its levels and r²SCAN's", "program": "The DFT code and BoltzTraP2 26.3.1", "known_error": "In our tests on five undoped semimetals at 300 K, it had the wrong sign in two, and missed the measured coefficients by 8 to 79 μV/K, while it gave another, Fe₂VAl, a false gap of about 1 eV. In later tests with the DFT code on ScAs and WSi₂, whose bands overlap by over 1 eV, it had the right signs, and missed their small coefficients by up to 7 μV/K. Our only test on a doped crystal whose bands overlap by over 0.1 eV in r²SCAN was Cu₃SbSe₄, which is really a semiconductor, and there it missed measured coefficients by up to 370 μV/K. Our checks add no k-points between the lines that a note describes, so a value can occasionally be off by several times what they show, above all where many bands cross near an edge, as in a supercell."}, "notes": ["Each mass is that of one parabolic band with as many electrons and the same conductivity or Seebeck coefficient. Those are of the electrons alone, and count the undoped crystal's own among them.", "The values without an axis are for grains of all orientations side by side.", "While one sign of carrier conducts, the coefficient depends on how the relaxation time changes with energy, and not on its length. The second set of values has scattering in proportion to the density of states, which in doped crystals missed measurements by more, nearly always falling short, and sometimes had the wrong sign. Among undoped semimetals it had the measured sign in CoSi, NbP, NbAs, TaAs and ScAs, but on r²SCAN's bands not in Fe₂VAl.", "Doping only moves the Fermi level in the static crystal's bands, which is crude at 10²¹ per cm³. Phonon drag and polarons are left out, and whether the crystal can be so doped or so heated isn't calculated."], "caution": "Some of these results are doubtful; see the notes after them.", "values": {"net_doping_per_cm3": [1e+18, 1e+19, 1e+20, 1e+21], "seebeck_coefficient_microvolt_per_K": {"300 K": [-6, -6, -6, -5], "600 K": [-11, -11, -11, -9], "900 K": [-12, -12, -12, -11]}, "seebeck_coefficient_with_scattering_by_density_of_states_microvolt_per_K": {"300 K": [-16, -16, -15, -2], "600 K": [-15, -15, -15, -11], "900 K": [-14, -14, -14, -13]}, "seebeck_coefficient_by_axis_microvolt_per_K": {"a": {"300 K": [-1, -1, -1, 0], "600 K": [-2, -2, -2, 0], "900 K": [-1, 0, 0, 1]}, "b": {"300 K": [-16, -16, -16, -23], "600 K": [-38, -38, -38, -38], "900 K": [-46, -46, -46, -45]}, "c": {"300 K": [-19, -19, -18, -5], "600 K": [-24, -24, -23, -15], "900 K": [-26, -26, -26, -21]}}, "conductivity_over_relaxation_time_1e18_per_ohm_m_s": {"300 K": [210, 210, 210, 220], "600 K": [210, 210, 210, 220], "900 K": [210, 210, 210, 210]}, "conductivity_over_relaxation_time_by_axis_1e18_per_ohm_m_s": {"a": {"300 K": [420, 420, 420, 420], "600 K": [420, 420, 420, 420], "900 K": [420, 420, 420, 420]}, "b": {"300 K": [86, 86, 87, 100], "600 K": [89, 89, 90, 110], "900 K": [92, 93, 94, 110]}, "c": {"300 K": [110, 110, 110, 130], "600 K": [110, 110, 110, 120], "900 K": [110, 110, 110, 120]}}, "undoped_seebeck_coefficient_microvolt_per_K": {"300 K": -6, "600 K": -11, "900 K": -12}, "undoped_seebeck_coefficient_with_scattering_by_density_of_states_microvolt_per_K": {"300 K": -16, "600 K": -15, "900 K": -14}, "undoped_seebeck_coefficient_by_axis_microvolt_per_K": {"a": {"300 K": -1, "600 K": -2, "900 K": -1}, "b": {"300 K": -16, "600 K": -38, "900 K": -46}, "c": {"300 K": -19, "600 K": -24, "900 K": -26}}, "undoped_conductivity_over_relaxation_time_1e18_per_ohm_m_s": {"300 K": 210, "600 K": 210, "900 K": 210}, "undoped_conductivity_over_relaxation_time_by_axis_1e18_per_ohm_m_s": {"a": {"300 K": 420, "600 K": 420, "900 K": 420}, "b": {"300 K": 86, "600 K": 89, "900 K": 92}, "c": {"300 K": 110, "600 K": 110, "900 K": 110}}, "undoped_carriers_of_each_sign_per_cm3": {"300 K": 4.1e+21, "600 K": 4.1e+21, "900 K": 4.1e+21}, "fermi_level_above_the_conduction_band_bottom_eV": {"300 K": [1.02, 1.02, 1.03, 1.09], "600 K": [1.03, 1.03, 1.03, 1.09], "900 K": [1.03, 1.03, 1.03, 1.09]}, "conductivity_mass_in_electron_masses": {"300 K": [1.5, 1.5, 1.5, 1.5], "600 K": [1.4, 1.4, 1.4, 1.4], "900 K": [1.4, 1.4, 1.4, 1.4]}, "seebeck_mass_in_electron_masses": {"300 K": [1.0, 1.0, 1.0, 1.4], "600 K": [1.1, 1.1, 1.2, 1.3], "900 K": [1.1, 1.1, 1.1, 1.1]}, "highest_power_factor_over_relaxation_time_1e10_W_per_m_K2_s": {"300 K": null, "600 K": 2.4, "900 K": null}, "doping_at_that_power_factor_per_cm3": {"300 K": null, "600 K": 1e+17, "900 K": null}, "seebeck_coefficient_at_that_power_factor_microvolt_per_K": {"300 K": null, "600 K": -11, "900 K": null}, "overlap_of_these_bands_eV": 2.3}, "structure": {"cell": {"a": 4.267, "b": 8.836, "c": 16.075}, "sites": [["Y", "4g", 0, 0.2396, 0], ["Y", "4i", 0, 0, 0.2058], ["Ir", "8l", 0, 0.2485, 0.3546], ["Ge", "4i", 0, 0, 0.4224], ["Ge", "4j", 0.5, 0, 0.0767], ["Ge", "8l", 0, 0.346, 0.201]], "relaxed_in": "r²SCAN", "starting_structure": "a calculated one from the Materials Project"}, "ground_state": {"method": "r²SCAN", "program": "dft", "energy_above_hull_meV_per_atom": 0, "magnetic_order": "none"}, "notes_on_the_results": {"notes": ["The bands are r²SCAN's, corrected by a fit to HSE06's own levels at 48 k-points. Near the edges the fit misses a point that is left out of it by about 7 meV, on average.", "The bands have an overlap of 2.30 eV. A narrow gap or an overlap can change much with the method, and these results with it. HSE06 was made self-consistent on a thin k-mesh, which can widen a narrow gap by about 0.05 eV.", "Within 0.3 eV of their bottom, the conduction bands have minima at a point near k = (0.47, 0, 0.14) (2 valleys). Here k is in the reciprocal axes of the conventional cell. Valleys with a barrier of under 15 meV between them count as one. Where two bands cross, the interpolation can make the crossing look like a valley.", "The sums count the calculated bands' states within 1.2 eV of the band edges, with BoltzTraP2's limit on the Fermi function's argument (fd._FD_XMAX) set to 60. For the second set, our script finds the mean squared velocity at each energy in bins of 0.005 meV, on up to eight randomly shifted k-meshes.", "BoltzTraP2 interpolated the bands from 1,941 k-points that symmetry leaves distinct, and misses further points in and around the overlap by about 1 meV. The crystal's lattice planes lie up to 8.0 Å apart, so each k-point near a band edge was put on a line of 12 across the zone, at right angles to those planes. As a check, the sums were repeated with lines of half as many, and with a Fourier series that is smoother from one line to the next, and on a coarser mesh of the interpolated bands, each time with other random shifts. That changes the given tables of Seebeck coefficients and conductivities by 4% or less, with a coefficient's size taken as at least 86 μV/K and at most 500. Any that it changes by over 5%, or doesn't give, is null, as is an axis's coefficient wherever its conductivity is. So is any mass or power factor that rests on one, or itself changes by over 10%, or whose best doping isn't settled.", "If the real crystal has a gap, even HSE06 may leave it too narrow or closed, since the structure was relaxed without one, which can move the bonds that set it.", "The undoped crystal's own electrons and holes change the coefficient by 10 μV/K or more up to 10²⁰ per cm³ at 300 K, up to 10²¹ at 600 K and up to 10²¹ at 900 K, and the second set's often at heavier doping and lower temperature too. Those values hang on the overlap, and on giving electrons and holes the same relaxation time.", "The undoped values hang on the overlap, and the coefficient above all on the assumption that electrons and holes have the same relaxation time.", "The highest power factor is sought among the dopings of 10¹⁷ to 10²¹ per cm³ that give the coefficient the carriers' own sign, and leave the Fermi level within 0.5 eV of the overlap. At 600 K it is still rising at one of those limits. At 600 K its coefficient is under 100 μV/K in size, so the carriers' own conduction of heat would leave a poor thermoelectric."]}, "run_times": {"this_property": ["r²SCAN+SOC single point with band energies, 15 runs (16 atoms, 192 k-points): from 38 s (bands at 6 k-points) to 85 s (bands at 62 k-points) on 16 vCPUs (AMD EPYC), summing to 18 min.", "Gaussian-process model of a hybrid's correction to the bands, 4 runs: 1 to 2 s each on 4 vCPUs (AMD EPYC), summing to 7 s.", "HSE06+SOC single point with band energies, 7 runs (16 atoms, 15 k-points, bands at 6 k-points, light settings): 68 to 78 s each on 32 vCPUs (AMD EPYC), summing to 8.4 min.", "r²SCAN+SOC single point with band energies, 19 runs (16 atoms, 192 k-points): from 90 s to 5.9 min (both of those: bands at 65 k-points) on 16 vCPUs (Intel Xeon), summing to 59 min.", "BoltzTraP2, band interpolation and Boltzmann transport, 4 runs (16 atoms, 21 bands): from 62 s to 2.1 min (both of those: 1,941 irreducible k-points) on 4 vCPUs (AMD EPYC), summing to 6.2 min.", "BoltzTraP2, band interpolation and search for valleys (16 atoms, 21 bands, 711 irreducible k-points): 16 s on 4 vCPUs (AMD EPYC).", "Together these used 25 vCPU-hours."]}}